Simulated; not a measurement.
{"formula": "Y2MoTe3O12", "space_group": "Pnma", "property": "spin–orbit splittings at the band edges", "method": {"name": "r²SCAN with spin–orbit coupling", "program": "dft", "known_error": "In our tests on 11 semiconductors with no atom heavier than tellurium, r²SCAN's split-off energies were typically 5% under the measured ones (in Carrier and Wei, arXiv:cond-mat/0403409), while its gaps are usually too narrow, and its spin splittings have had only one test against measurement (Sakano et al., arXiv:1205.3005)."}, "notes": ["The bands, and so the gap, were made self-consistent with spin–orbit coupling, with no atom moved.", "The crystal has an inversion, which with time reversal keeps every level twofold, so no band's spins are split.", "The remaining notes are on the crystal's structure and ground state.", "In a wide-gap oxide of Ti, V, Nb, Ta, Mo or W, the gap in r²SCAN+rVV10 is typically 0 to 15% below the measured edge of absorption, by our tests."], "values": {"r²SCAN_gap_without_the_coupling_eV": 3.19, "r²SCAN_gap_with_the_coupling_eV": 3.18, "valence_top_at": "Γ", "conduction_bottom_at": "Γ", "valence_spin_splitting_meV": 0, "valence_spin_splitting_coefficient_α_eV_Å": 0, "conduction_spin_splitting_meV": 0, "conduction_spin_splitting_coefficient_α_eV_Å": 0}, "structure": {"cell": {"a": 17.364, "b": 11.098, "c": 5.189}, "sites": [["Y", "8d", 0.0609, 0.0777, 0.2467], ["Mo", "4c", 0.1772, 0.25, 0.7349], ["Te", "4c", 0.4515, 0.25, 0.7807], ["Te", "8d", 0.1709, 0.5863, 0.7279], ["O", "4c", 0.0377, 0.25, 0.4885], ["O", "4c", 0.1197, 0.25, 0.0234], ["O", "4c", 0.2703, 0.25, 0.849], ["O", "4c", 0.3587, 0.25, 0.354], ["O", "8d", 0.0104, 0.6151, 0.0982], ["O", "8d", 0.071, 0.5633, 0.5832], ["O", "8d", 0.1596, 0.5111, 0.0418], ["O", "8d", 0.1716, 0.1181, 0.5354]], "relaxed_in": "r²SCAN+rVV10", "starting_structure": "a measured one from the Crystallography Open Database"}, "ground_state": {"method": "r²SCAN+rVV10", "program": "dft", "energy_above_hull_meV_per_atom": 0, "magnetic_order": "none"}, "notes_on_the_results": {"notes": ["Without the coupling, neither edge is a threefold level that lies clear of the other bands, so no split-off energy is given."]}, "run_times": {"this_property": ["r²SCAN single point, 2 runs (72 atoms): 15 s (12 k-points) and 18 s (48 k-points) on 16 vCPUs (AMD EPYC).", "r²SCAN single point with band energies, 2 runs (72 atoms, 12 k-points): 15 s (bands at 4 k-points) and 36 s (bands at 39 k-points) on 16 vCPUs (AMD EPYC).", "r²SCAN+SOC single point with band energies (72 atoms, 12 k-points, with a search for the band edges over many further k-points): 85 s on 16 vCPUs (AMD EPYC).", "Together these used 45 vCPU-minutes."]}}